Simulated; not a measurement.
{"formula": "Y2CuB4O10", "space_group": "P2_1/c", "property": "orbital make-up of the electronic states", "method": {"name": "r²SCAN+U (U = 3 eV on Cu), with Löwdin's projections of the states", "program": "our DFT code", "known_error": "In our tests on eleven compounds of Cr to Ni, VASP's U, which acts on other orbitals than our DFT code's, gave the d states 1 to 9 points more of the valence edge, in one made the lowest empty state another band's, and moved the d states' centre up by up to 0.4 eV and the anion's p down by up to 0.6 in the five where those were compared, while another choice of orbitals often changes a share by 10 to 60% of itself."}, "notes": ["Our DFT code projects the states on free atoms' orbitals, made orthogonal by Löwdin's method, and our own script averages over energy, so counts and shares are approximate.", "A shell's centre is the mean energy of the middle 80% of its filled states, over all its element's atoms, and its marks are the means around their 10% and 90% points. Its count includes its share of the bonds, so a formally empty shell has one too.", "What a shell has below the lowest energy that is counted, as in the 2s bands of N, O and F, is left out, so its count can be short.", "Energies are from the valence-band top, and states are counted down to −12 eV. A shell may have gaps between its marks, so its centre is a mean and needn't be a level. Weight in a distant band can pull a mark far out, and the centre too.", "The U lowers the filled states of the shell that it acts on and raises the empty ones, so these figures depend on its size.", "The shares of the highest filled and the lowest empty state are means over any states that are degenerate with them. Those within 0.3 eV can differ, since a flatter band nearby can outweigh that state.", "The rest of the states lies in shells that aren't named, such as most elements' outer s, or in no orbital, as between the atoms. Most metals' empty p shells aren't projected on, so their neighbours' counts and shares take in part of that weight.", "The d shell of Y is wide enough to take in part of the neighbours' states, so its weight in the filled states can be too high.", "The remaining notes are on the crystal's structure and ground state.", "In our tests on ten oxides and oxychlorides of divalent Cu, the gap in r²SCAN with a U missed measured ones by 0.4 eV on average, and was from 1.0 too narrow to 0.4 too wide.", "r²SCAN+U can choose the wrong magnetic order, or give one to a crystal that really has none."], "caution": "The crystal's structure or ground state is in some doubt; see the notes after the results.", "structure": {"cell": {"a": 4.562, "b": 7.259, "c": 9.327, "beta": 90.56}, "sites": [["Y", "4e", 0.0035, 0.1038, 0.6657], ["Cu", "2a", 0, 0, 0], ["B", "4e", 0.4625, 0.734, 0.0824], ["B", "4e", 0.4705, 0.0983, 0.1604], ["O", "4e", 0.2159, 0.5899, 0.3365], ["O", "4e", 0.2332, 0.6123, 0.0429], ["O", "4e", 0.3228, 0.587, 0.6383], ["O", "4e", 0.3418, 0.1677, 0.2979], ["O", "4e", 0.3543, 0.2189, 0.0441]], "relaxed_in": "r²SCAN+U (U = 3 eV on Cu)", "starting_structure": "a guess, made by putting other elements into another crystal's structure, and relaxing or resizing it with learned potentials"}, "values": {"filled_shells": {"Y 4d": {"electrons_per_atom": 1.1, "centre_eV": -3.3, "lower_mark_eV": -6.4, "upper_mark_eV": -1.2}, "Cu 3d": {"electrons_per_atom": 9.2, "centre_eV": -3.43, "lower_mark_eV": -5.7, "upper_mark_eV": -1.4}, "B 2p": {"electrons_per_atom": 1.0, "centre_eV": -5.74, "lower_mark_eV": -8.0, "upper_mark_eV": -3.2}, "O 2p": {"electrons_per_atom": 4.9, "centre_eV": -3.39, "lower_mark_eV": -7.1, "upper_mark_eV": -0.8}}, "shares_within_0.3_eV_of_the_valence_band_top_percent": {"O 2p": 77, "Cu 3d": 19, "Y 4d": 1, "the rest": 2}, "shares_within_0.3_eV_of_the_conduction_band_bottom_percent": {"Cu 3d": 66, "O 2p": 28, "B 2p": 1, "Y 4d": 1, "the rest": 4}, "shares_of_the_highest_filled_state_percent": {"O 2p": 77, "Cu 3d": 20, "Y 4d": 1, "the rest": 2}, "shares_of_the_lowest_empty_state_percent": {"Cu 3d": 67, "O 2p": 27, "B 2p": 1, "the rest": 5}, "other_spins_edge_below_the_valence_band_top_eV": 0.11, "other_spins_edge_above_the_conduction_band_bottom_eV": 3.25, "top_and_bottom_have_opposite_spins": false}, "ground_state": {"method": "r²SCAN+U", "program": "our DFT code", "energy_above_hull_meV_per_atom": 2, "magnetic_order": "ferromagnetic", "kind_of_order_is_decided_in_this_method": false}, "notes_on_the_results": {"notes": ["The remaining notes are on the crystal's structure and ground state.", "The magnetic order is undecided, since the lowest states are too close to rank with confidence.", "The electrons with a U may settle in several states, and this is the lowest that a search found in this cell."]}, "run_times": {"this_property": ["Our DFT code, r²SCAN+U single point with density of states (34 atoms, 72 k-points, 576-point k-mesh for the density of states, spin-polarised): 2.5 min on 16 vCPUs (AMD EPYC)."]}}